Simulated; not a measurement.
{"formula": "TlAsS2", "space_group": "P2_1/c", "property": "relaxed structure and formation energy", "method": {"name": "r²SCAN+rVV10", "program": "our DFT code", "known_error": "On compounds with a large volume per atom in our tests, it missed measured formation enthalpies by 0.06 eV per atom and volumes by 1.7% on average. Its competing phases and elements may have used any of our builds. Put on one zero, their energies agreed within 0.13 meV per atom in nine of ten, but about one magnetic run in fifty ended in another state."}, "notes": ["The values with spin–orbit coupling rest on a further run, with no atom moved. All the others leave it out. In our tests on six compounds, our DFT code and VASP differed by 0.01 eV per atom on average in the coupling's effect on the formation energy.", "The hull is built from a list of measured and predicted phases of these elements, in the same method. Most of those were relaxed by a learned potential and then loosely by DFT, which in a few left the potential's cell as it was.", "Without spin–orbit coupling, which lowers free atoms of Tl, Pb, Bi and Po, the cohesive energy is too high.", "A label such as Tl1 counts that element's sites, in the structure's order.", "The formation energy is relative to hcp Tl, grey As and orthorhombic S₈.", "The gap in r²SCAN+rVV10 is typically 20 to 30% too narrow, by our tests."], "caution": "Some of these results are doubtful; see the notes after them.", "values": {"formation_energy_eV_per_atom": -0.327, "energy_above_hull_meV_per_atom": 0, "cohesive_energy_eV_per_atom": 3.22, "band_gap_eV": 1.74, "gap_is_direct": false, "least_direct_gap_eV": 1.91, "density_g_per_cm3": 5.54, "volume_Å3_per_atom": 25.76, "magnetic_order": "none", "formation_energy_with_spin_orbit_eV_per_atom": -0.291, "band_gap_with_spin_orbit_eV": 1.66, "least_direct_gap_with_spin_orbit_eV": 1.85, "dimensions_of_bonding": 3, "is_polar": false, "nearest_neighbours_Å": {"As–S": 2.18, "Tl–S": 2.94}, "neighbours": {"Tl1": "6 S at 3.00 to 3.48 Å and 1 As at 3.49 Å [1 more S at 3.66 Å]", "Tl2": "5 S at 2.94 to 3.35 Å and 1 Tl at 3.51 Å [1 more S at 3.63 Å]", "As1": "3 S (1 at 2.18, 1 at 2.32 and 1 at 2.34 Å) [AsS₃ trigonal pyramid]", "As2": "3 S (1 at 2.20, 1 at 2.31 and 1 at 2.33 Å) and 1 Tl at 3.49 Å", "S1 and S3": "1 As at 2.18 to 2.20 Å and 3 Tl at 2.94 to 3.28 Å", "S2": "2 As at 2.33 and 2.34 Å (102° apart) and 3 Tl (1 at 3.17, 1 at 3.23 and 1 at 3.48 Å)", "S4": "2 As at 2.31 and 2.32 Å (100° apart) and 2 Tl at 3.35 and 3.39 Å"}, "lowest_mixture_of_other_formulas": [{"formula": "Tl3AsS4", "space_group": "Pnma", "share_of_atoms": 0.667, "formation_energy_eV_per_atom": -0.375, "structure_is_from": "the Materials Project"}, {"formula": "As4S4", "space_group": "P2_1/c", "share_of_atoms": 0.333, "formation_energy_eV_per_atom": -0.163, "structure_is_from": "the Materials Project"}], "energy_above_that_mixture_meV_per_atom": -23}, "measured": ["Measured at an unlisted temperature: a = 6.114 Å, b = 11.313 Å, c = 12.296 Å and β = 104.21° (Balić-Žunić et al., Neues Jahrbuch für Mineralogie, Abhandlungen 168, 213, 1995; COD 9011731). The relaxed volume is the same. In the measured cell, the relaxed fractional coordinates put every atom within 0.07 Å of its measured place.", "Measured: band gap 1.8 eV (lorandite).", "Measured: band gap 2.25 eV (lorandite, single crystal, polarized optical spectroscopy).", "Measured: density 5.5 g/cm³ (lorandite).", "Measured: density 5.53 g/cm³ (lorandite, calculated from cell, X-ray).", "Measured: density 5.53 g/cm³ (lorandite, specific gravity of mineral).", "Measured: volume 25.65 Å³/atom (diffraction).", "Measured: volume 25.61 Å³/atom (diffraction)."], "structure": {"cell": {"a": 6.097, "b": 11.36, "c": 12.3, "beta": 104.65}, "sites": [["Tl", "4e", 0.165, 0.1864, 0.0539], ["Tl", "4e", 0.2677, 0.5572, 0.8992], ["As", "4e", 0.2244, 0.6648, 0.1941], ["As", "4e", 0.4635, 0.0886, 0.8632], ["S", "4e", 0.1874, 0.5577, 0.6497], ["S", "4e", 0.2679, 0.0388, 0.681], ["S", "4e", 0.2788, 0.6851, 0.3754], ["S", "4e", 0.421, 0.2109, 0.3319]], "relaxed_in": "r²SCAN+rVV10", "before_relaxation": {"source": "a measured one from the Crystallography Open Database", "space_group": "P2_1/c", "cell": {"a": 6.114, "b": 11.313, "c": 12.296, "beta": 104.21}, "sites": [["Tl", "4e", 0.1628, 0.1879, 0.0523], ["Tl", "4e", 0.2644, 0.5557, 0.8989], ["As", "4e", 0.227, 0.6649, 0.1948], ["As", "4e", 0.466, 0.0863, 0.8647], ["S", "4e", 0.188, 0.557, 0.651], ["S", "4e", 0.271, 0.039, 0.683], ["S", "4e", 0.285, 0.689, 0.378], ["S", "4e", 0.425, 0.212, 0.333]]}}, "notes_on_the_results": {"notes": ["DFT reaches this structure both by itself and after a learned potential has taken the relaxation's first steps. No distortion of lower symmetry was looked for, except any that an order of spins or orbitals brings, so the crystal may be unstable against one.", "Through its 6 S, Tl1 shares edges with 4 Tl and 2 As, and corners with 3 Tl (Tl–S–Tl 135 to 149°) and 4 As. Through its 5 S, Tl2 shares edges with 3 Tl and 2 As, and corners with 3 Tl (Tl–S–Tl 135 to 144°) and 4 As. Through its 3 S, each As shares edges with 2 Tl, and corners with 4 Tl and 2 As (As–S–As 100 to 102°).", "Learned potentials relaxed some other structures of this formula and put them higher, and DFT didn't calculate them, so one may still be lower. The nearest are in space groups P-1 and R-3m, and are estimated to lie about 35 and 95 meV per atom higher.", "The relaxed crystal is itself among the listed phases, one from the Materials Project, and the Materials Project or the COD lists a sample in its space group.", "No moments survive from a start with parallel spins.", "The band gap is indirect, from a point near k = (0.42, 0.04, −0.42) to Γ. The least direct gap lies at a point near k = (0.48, 0, −0.15). Here k is in the reciprocal axes of the conventional cell."]}, "run_times": {"relaxation_and_ground_state": ["The learned potential PET-MAD, first guess at the structure, which DFT may not use (32 atoms): 12 s on 4 vCPUs (Intel Xeon).", "Our DFT code, r²SCAN+rVV10 single point, 3 runs (32 atoms, 12 k-points): from 9 s to 38 s (spin-polarised) on 16 vCPUs (Intel Xeon), summing to 69 s.", "Our DFT code, r²SCAN+rVV10 relaxation, 4 runs (32 atoms): from 19 s (12 k-points, 5 steps) to 57 s (12 k-points, 11 steps) on 16 vCPUs (Intel Xeon), summing to 2.2 min.", "Our DFT code, r²SCAN+rVV10 single point with band energies, 3 runs (32 atoms, 12 k-points): from 24 s (bands at 63 k-points) to 37 s (bands at 28 k-points) on 16 vCPUs, summing to 85 s.", "Our DFT code, r²SCAN+rVV10+SOC single point with band energies (32 atoms, 12 k-points, bands at 14 k-points): 69 s on 16 vCPUs (Intel Xeon).", "Together these used 96 vCPU-minutes."]}}